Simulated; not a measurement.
{"formula": "Si3N4", "space_group": "P6_3/m", "property": "point defect", "of": {"defect": "interstitial Na"}, "method": {"name": "HSE06 supercell at one k-point, with the atoms relaxed from where r²SCAN left them after a search in PBEsol, and corrected for its size, with r²SCAN's changes of energy in a larger supercell of 168 atoms", "program": "VASP 6.6.1, with our DFT code for the band gap and the permittivities, and pydefect 0.10.1 for the correction", "known_error": "This sort of defect wasn't checked systematically, but donors' levels deeper than 0.1 eV were 0.3 eV from measured ones on average, and anion vacancies' 0.5 eV; those tests had no larger supercell and no relaxation in the hybrid. This method failed a later check on impurities of many sorts, though it would have passed without the cases in Ge. It missed 11 of 52 measured levels, and we allowed at most a fifth. With each missed one put at a band edge, it was off by 17% of the gap on average, and a guess of mid-gap by 24%. That leaves out 54 more, which it hadn't settled or hadn't been run for. Of the 33 in hosts other than Ge it missed 2, and was off by 9%, against that guess's 24%."}, "notes": ["Charges from +1 to −1 were calculated, in a supercell of 84 atoms whose images lie 9.6 Å apart. There, at one mean-value k-point, away from Γ, VASP relaxed seven defect structures with PBEsol, and then, with r²SCAN, the best at each charge that the defect held. A relaxation stops, often at its first step in the second functional, once it is predicted to gain under 4 meV more in the first or 8 meV in the second, and that gain is counted. One that runs out of steps may have up to 50 meV left. The size correction (after Kumagai and Oba) uses a static permittivity of 7.7.", "Only its likeliest places were calculated, so a lower one may have been missed. Only the nearest neighbours are listed, so longer bonds may be left out.", "The remaining notes are on the crystal's structure and ground state.", "The gap in r²SCAN is typically 20 to 30% too narrow, by our tests."], "caution": "Some of these results are doubtful; see the notes after them.", "values": {"host_band_gap_eV": 5.77, "stable_charges": [1, 0], "further_charges_may_be_stable": true, "transition_levels": [{"charges": "+1/0", "above_valence_band_eV": null, "below_conduction_band_eV": null}]}, "structure": {"cell": {"a": 7.606, "c": 2.906}, "sites": [["Si", "6h", 0.1755, 0.4061, 0.25], ["N", "2c", "1/3", "2/3", 0.25], ["N", "6h", 0.3303, 0.2991, 0.25]], "relaxed_in": "r²SCAN", "starting_structure": "a measured one from the Crystallography Open Database"}, "ground_state": {"method": "r²SCAN", "program": "our DFT code", "energy_above_hull_meV_per_atom": 0, "magnetic_order": "none"}, "notes_on_the_results": {"notes": ["VASP then relaxed the perfect cell and four of the defect's structures in HSE06, on the same lattice. The perfect cell's atoms hardly moved. The valence-band top is the perfect cell's highest level, moved by r²SCAN's step from its k-point to the true top, and the gap of 5.8 eV is HSE06's by our DFT code.", "With r²SCAN, VASP also relaxed the states that are stable or nearly so in a larger supercell, of 168 atoms whose images lie 13.2 Å apart, and corrected them likewise. That changed their energies by +0.01 eV at +1. HSE06 wasn't run in that cell, and its energies at those charges are given the same changes.", "As the Fermi level rises through the gap, the defect's charge goes from +1 to 0. (+1/0) isn't settled: at a charge of 0, the search for a trapped electron found only one that has at most a quarter of its orbital on any one atom, and whose depth this method can't give. Such a carrier can still be a small polaron that one atom shares with its neighbours. By r²SCAN or r²SCAN+rVV10, with the self-interaction taken out, most that we examined had over two thirds of their orbital on seven atoms. It isn't known whether the defect can turn negative.", "Counting from the valence-band top, the study from r²SCAN's energies, in the same gap, has (+1/0) not settled.", "At a charge of +1, it has 6 N at 2.48 Å and 6 Si at 2.83 Å.", "In HSE06 some of the charge is in a band at a charge of 0, so that state is left out.", "The defect's own relaxation in HSE06 gained 0.00 eV at +1 and 0.01 eV at −1.", "These further numbers aren't settled. A state at a charge of 0 isn't counted, since some of the charge is in a band. A state at a charge of 0 isn't counted, since a carrier is held only weakly or loosely, and a distortion that wasn't calculated might trap it. If they are counted, then by HSE06's own states, at +1, 0 and −1, (+1/0) lies 0.10 eV below the conduction-band bottom, and the uncounted state at a charge of 0 misses being stable by 4.65 eV. The energy of an electron in a wide orbital depends on the cell. At its one k-point, the perfect crystal's lowest empty level lies 0.34 eV above the conduction-band bottom, and the electron gains up to 0.15 eV by exchange with itself.", "HSE06 often makes so wide a gap too narrow, by a few tenths of an eV or, in the widest, by over 2 eV, so levels may lie further from one edge or both than is given, and one just inside the true gap may be missed.", "The functionals r²SCAN and HSE06 agree that this defect can turn positive (a donor level), and that it is stable at a charge of +1 and 0. A level counts here however deep it is, and needn't dope the crystal. Further charges may be stable in each. No level has a value in two of them. These results aren't independent: the hybrid starts from r²SCAN's structures and spins and tries no other charge, and r²SCAN takes HSE06's band edges. The defect wasn't calculated in DD-RSH-CAM.", "Across a series of dopants between the atoms in this crystal, r²SCAN, HSE06 and DD-RSH-CAM mostly agree on the trend of the levels that all three give as values. Among 9 dopants, 57 pairs of those levels have the same charges and lie at least 5% of the gap apart in some functional, and all three put 56 of these pairs in the same order. That leaves out any level that one of them doesn't settle, on which they may agree less. On whether a dopant can turn positive, negative, both or neither anywhere in the gap, they agree for 9 of the 9 whose stable charges all three give."]}, "run_times": {"this_property": ["Our DFT code, r²SCAN single point (14 atoms, 72 k-points): 5 s on 4 vCPUs (AMD EPYC).", "Our DFT code, HSE06 single point with band energies (14 atoms, 63 k-points, bands at 6 k-points): 34 s on 16 vCPUs (AMD EPYC).", "Our DFT code, r²SCAN single point with band energies (14 atoms, 160 k-points, bands at 4 k-points): 6 s on 4 vCPUs (AMD EPYC).", "Our DFT code, r²SCAN DFPT Γ-point phonons, permittivity and Born charges with their ground state (14 atoms, 72 k-points, further k-points of its own for the field's response): 18 s on 16 vCPUs (AMD EPYC).", "pydefect, finite-size charge corrections, 14 runs: 2 to 3 s each on 4 vCPUs (Intel Xeon), summing to 31 s.", "Its runs, timed or not, include those on the perfect crystal, and the semilocal search for the defect's structures."]}}